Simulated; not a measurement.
{"formula": "C10H15Br2N3Zn", "space_group": "P-1", "property": "effective masses", "method": {"name": "r²SCAN+rVV10 without spin–orbit coupling or phonons, as the bare bands' conductivity masses, averaged over each edge's carriers at 300 K", "program": "The DFT code and BoltzTraP2 26.3.1"}, "notes": ["A carrier's mass is the harmonic mean over directions.", "The distance to the next band is the least at one k-point, among the states within 0.1 eV of the edge.", "A density-of-states mass gives the effective density of states at 300 K, and can lie under the conductivity mass where a band isn't parabolic.", "Coordinates of k are in the reciprocal axes of the conventional cell.", "The remaining notes are on the crystal's structure and ground state.", "In a crystal of molecules, the gap in r²SCAN+rVV10 was typically 35 to 45% narrower than by G₀W₀ in our tests."], "caution": "Some of these results are doubtful; see the notes after them.", "values": {"electron_mass_mₑ": 4.5, "electron_masses_by_direction_mₑ": {"at 24° from the normal to the bc plane": 2.9, "at 15° from [1−1−1]": 5.3, "at 9° from [01−1]": 7.6}, "electron_density_of_states_mass_mₑ": 3.7, "effective_density_of_conduction_states_at_300_K_per_cm3": 1.7e+20, "conduction_bottom_at": "zone-boundary point k = (0, 0.5, 0)", "distance_to_the_next_conduction_band_eV": 0.18, "hole_mass_mₑ": 4.9, "hole_masses_by_direction_mₑ": {"at 12° from the normal to the bc plane": 2.9, "at 11° from the normal to the ab plane": 5.2, "at 12° from b": 15}, "hole_density_of_states_mass_mₑ": 5.8, "effective_density_of_valence_states_at_300_K_per_cm3": 3.5e+20, "valence_top_at": "near k = (−0.12, 0.27, 0.31)", "distance_to_the_next_valence_band_eV": 0.01}, "structure": {"cell": {"a": 8.347, "b": 8.317, "c": 11.05, "alpha": 112.17, "beta": 95.7, "gamma": 107.7}, "sites": [["N", "2i", 0.1229, 0.1625, 0.3718], ["N", "2i", 0.2025, 0.0046, 0.7868], ["N", "2i", 0.2172, 0.313, 0.9843], ["H", "2i", 0.0689, 0.303, 0.2604], ["H", "2i", 0.0782, 0.4177, 0.4342], ["H", "2i", 0.0901, 0.1447, 0.454], ["H", "2i", 0.0998, 0.495, 0.077], ["H", "2i", 0.1904, 0.8316, 0.5897], ["H", "2i", 0.23, 0.7421, 0.7085], ["H", "2i", 0.3519, 0.3957, 0.4882], ["H", "2i", 0.3497, 0.2696, 0.3178], ["H", "2i", 0.3479, 0.6973, 0.275], ["H", "2i", 0.3557, 0.1139, 0.529], ["H", "2i", 0.374, 0.0079, 0.3616], ["H", "2i", 0.385, 0.6693, 0.9027], ["H", "2i", 0.3843, 0.3844, 0.7149], ["H", "2i", 0.4444, 0.0364, 0.8843], ["H", "2i", 0.4588, 0.782, 0.5193], ["Zn", "2i", 0.01, 0.1154, 0.8012], ["C", "2i", 0.0357, 0.2807, 0.3476], ["C", "2i", 0.1594, 0.8196, 0.6809], ["C", "2i", 0.2164, 0.4639, 0.0844], ["C", "2i", 0.3125, 0.2545, 0.4062], ["C", "2i", 0.3403, 0.0895, 0.8807], ["C", "2i", 0.357, 0.2658, 0.991], ["C", "2i", 0.3564, 0.5766, 0.196], ["C", "2i", 0.401, 0.1417, 0.4467], ["C", "2i", 0.5021, 0.5301, 0.2018], ["C", "2i", 0.5031, 0.3712, 0.0974], ["Br", "2i", 0.0248, 0.3121, 0.683], ["Br", "2i", 0.2104, 0.8929, 0.0731]], "relaxed_in": "r²SCAN+rVV10", "starting_structure": "a measured one from the Crystallography Open Database"}, "ground_state": {"method": "r²SCAN+rVV10", "program": "dft", "energy_above_hull_meV_per_atom": 160, "magnetic_order": "none"}, "notes_on_the_results": {"notes": ["HSE06 puts the valence top at zone-boundary point k = (0, 0, 0.5), so the holes' masses may differ from these.", "The remaining notes are on the crystal's structure and ground state.", "Its volume ends 7% smaller than in the measured structure from which it began. The calculation leaves out thermal and zero-point expansion."], "on_the_method": {"known_error": "We have no test on crystals of molecules or on bands as narrow as its electrons' and holes', whose masses depend strongly on the functional, and whose real carriers often hop as small polarons."}}, "run_times": {"this_property": ["r²SCAN+rVV10 single point with band energies, 6 runs (62 atoms, 18 k-points): from 16 s (bands at 1 k-point) to 2.2 min (bands at 320 k-points) on 16 vCPUs, summing to 4.3 min.", "BoltzTraP2, band interpolation and Boltzmann transport (62 atoms, 8 bands, 326 irreducible k-points): 6 s on 4 vCPUs (AMD EPYC).", "Together these used 70 vCPU-minutes."]}}